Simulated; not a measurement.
{"formula": "Cs2CoS2", "space_group": "Ibam", "property": "dielectric response", "method": {"name": "r²SCAN+rVV10 finite displacements for the vibrations and the Born charges, by forces and Berry phases, and HSE06 perturbation theory for the electronic permittivity, at 0 K, in its magnetic order", "program": "dft", "known_error": "In our tests of this method on magnetic insulators in which HSE06 gave a value, most of them with a U, the electronic permittivity was typically 5% from the measured one (12 crystals, whose mean errors reached 10%), and the static one typically 7% (15, many measured at room temperature, whose mean errors reached 21%)."}, "notes": ["Perturbation theory here doesn't take r²SCAN with spin, so the electronic permittivity is HSE06's, on the same structure.", "The indices and the reflectance, at normal incidence, hold well below the gap and above the vibrations, and the polarisability is by Clausius and Mossotti's relation. A single permittivity is a mean over directions, and the single index and the reflectance follow from the mean electronic permittivity. The principal indices are listed lowest first, and the birefringence is their spread.", "Tensors have x along a and y in the plane of a and b, and a Born tensor is that of the atom at its site's listed position, with a row for each direction of the field.", "The listed frequencies are harmonic, at Γ and transverse, with each degenerate set given once. Stability away from Γ wasn't calculated.", "The remaining notes are on the crystal's structure and ground state.", "Without a U, the gap in r²SCAN+rVV10 of a compound with moments on an open d shell can be several times too narrow.", "r²SCAN+rVV10 can choose the wrong magnetic order, or give one to a crystal that really has none."], "caution": "Some of these results are doubtful; see the notes after them.", "structure": {"cell": {"a": 7.165, "b": 13.72, "c": 6.248}, "sites": [["Cs", "8j", 0.163, 0.3493, 0], ["Co", "4a", 0, 0, 0.25], ["S", "8j", 0.1666, 0.0908, 0]], "relaxed_in": "r²SCAN+rVV10", "starting_structure": "a calculated one from the Materials Project"}, "values": {"static_permittivity": 7.56, "electronic_permittivity": 4.01, "ionic_permittivity": 3.55, "refractive_index": 2.0, "principal_refractive_indices": [1.92, 1.934, 2.143], "birefringence": 0.223, "reflectance_below_the_gap": 0.111, "electronic_polarisability_Å3_per_formula_unit": 18.3, "static_permittivity_tensor": [[7.73, 0, 0], [0, 6.64, 0], [0, 0, 8.3]], "electronic_permittivity_tensor": [[3.74, 0, 0], [0, 3.68, 0], [0, 0, 4.59]], "born_charges_e": [{"site": "Cs", "mean": 1.26, "tensor": [[1.31, 0.31, 0], [0.17, 1.29, 0], [0, 0, 1.18]]}, {"site": "Co", "mean": 1.53, "tensor": [[0.94, 0, 0], [0, 0.94, 0], [0, 0, 2.71]]}, {"site": "S", "mean": -2.02, "tensor": [[-1.78, -0.49, 0], [-0.45, -1.76, 0], [0, 0, -2.53]]}], "infrared_active_frequencies_cm-1": [45, 61, 89, 102, 109, 139, 157, 267, 272, 279], "permittivity_that_each_adds": [0.2, 0.2, 0.48, 0.85, 0.42, 0.12, 0.05, 0.76, 0.22, 0.23], "other_optical_frequencies_cm-1": [49, 53, 58, 66, 73, 76, 77, 99, 125, 130, 143, 158, 248, 251, 262, 290, 307], "highest_polar_longitudinal_frequency_cm-1": 329}, "ground_state": {"method": "r²SCAN+rVV10", "program": "dft", "energy_above_hull_meV_per_atom": 0, "magnetic_order": "antiferromagnetic"}, "notes_on_the_results": {"notes": ["Of the 3.55 that the ions add to the mean permittivity, 0.85 comes from the vibration at 102 cm⁻¹ (kinetic energy 42% Cs, 33% S and 25% Co), 0.76 from that at 267 cm⁻¹ (56% S and 44% Co) and 0.48 from that at 89 cm⁻¹ (41% Co, 31% Cs and 28% S). The lowest vibration that adds 0.1 or more is at 45 cm⁻¹ (89% Cs), and adds 0.20. The polar vibrations' mean frequency, weighted by what each adds and taken over inverse squares, is 100 cm⁻¹.", "The lowest optical vibration's kinetic energy is 89% Cs, and the highest one's 72% S and 28% Co.", "Where the gap without exact exchange is narrow or closed, as it is here, HSE06's electronic permittivity can be far off.", "The structure's symmetry forbids piezoelectricity.", "For comparison, the crystal was relaxed again and calculated wholly in PBEsol, with a U of 3.32 eV on Co, without dispersion forces. Its volume there is 0.6% smaller. Its gap on the k-mesh is then 2.05 eV. That gives a mean electronic permittivity of 4.75 and a static one of 9.06, with the lowest vibration at 41 cm⁻¹. That relaxation, and any run in PBEsol with phonons or Berry phases, count in this record's times, but not in its values."]}, "run_times": {"this_property": ["r²SCAN+rVV10 finite-difference Γ-point phonons with their ground state (20 atoms, 48 k-points, spin-polarised): 11 min on 16 vCPUs (Intel Xeon).", "r²SCAN+rVV10 single point with Berry-phase polarisation, 11 runs (20 atoms, 108 k-points, spin-polarised): 31 s to 3.0 min each on 16 vCPUs (Intel Xeon), summing to 21 min.", "HSE06 single point (20 atoms, 18 k-points, spin-polarised): 46 s on 16 vCPUs (Intel Xeon).", "HSE06 DFPT permittivity and Born charges with their ground state (20 atoms, 18 k-points, further k-points of its own for the field's response, spin-polarised): 21 min on 32 vCPUs (Intel Xeon).", "PBEsol+U single point, 4 runs (20 atoms, spin-polarised): from 11 s (8 k-points, light settings) to 15 s (18 k-points) on 4 vCPUs (AMD EPYC), summing to 51 s.", "PBEsol+U single point (20 atoms, 64 k-points, spin-polarised): 11 s on 16 vCPUs (AMD EPYC).", "PBEsol+U search for the lowest filling of the orbitals, 2 runs (20 atoms, 4 k-points, spin-polarised, light settings): 13 to 25 s each on 4 vCPUs (AMD EPYC).", "PBEsol+U relaxation (20 atoms, 18 k-points, spin-polarised, 4 steps): 13 s on 16 vCPUs (AMD EPYC).", "PBEsol+U single point with band energies, 3 runs (20 atoms, 64 k-points, spin-polarised): from 18 s (bands at 17 k-points) to 30 s (bands at 50 k-points) on 16 vCPUs (AMD EPYC), summing to 76 s.", "PBEsol+U DFPT Γ-point phonons, permittivity and Born charges with their ground state (20 atoms, 24 k-points, further k-points of its own for the field's response, spin-polarised): 3.4 min on 16 vCPUs (AMD EPYC).", "Together these used 21 vCPU-hours."]}}